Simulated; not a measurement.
{"material": "amorphous Sm₀.₇Nb₀.₃O₁.₈ on 4H-SiC", "family": "amorphous insulators on GaN and silicon carbide", "design": {"channel": "4H-SiC", "host": "Sm", "guest": "Nb", "share": 0.3, "nitrogen": 0}, "what": "one periodic stack of amorphous Sm₀.₇Nb₀.₃O₁.₈ and 4H-SiC(0001), with two interfaces", "formula": "Nb9Sm21C120H24O66Si120", "method": "Quenched from the melt with the learned potential PET-MAD, and partly relaxed in r²SCAN (our DFT code) with the channel's inner planes held. The barriers use this stack's line-up, HSE06 edges for the channel, and dielectric-dependent PBE0 edges for the vibrating glass. The channel is two mirrored halves, whose backs are capped with hydrogen and face each other across a gap.", "check_against_measurements": {"summary": "Barriers for holes were compared with 18 photoemission values from three groups, mostly of simple oxides on GaN. A change of insulator within one group's values was 0.63 eV off, against 1.03 eV for predicting no change, but among the metal oxides alone it was hardly better than predicting no change. Barriers for electrons failed the same check (1.6 eV off, no better than no change), and oxynitrides, the interface's own dipole and the other properties are unchecked.", "properties": {"barrier for holes": {"bar": "missed, with an error in a change of 0.63 eV, where 0.5 was allowed and predicting no change gives 1.03", "least_change_taken_as_resolved": "0.65 eV"}}, "failed": {"barrier for electrons": "an error in a change of 1.63 eV, against a bar of 0.50 and 1.60 for predicting no change"}}, "known_limit": "Against 12 measured cases on GaN and SiC, ten of this method's conduction edges were within about 0.8 eV, as often high as low. MgO's was about 3 eV too low, and that of an oxide of Al and Ti 1.5 eV too high. So a change in the barrier for electrons between insulators was no better than predicting none. Where our DFT code holds a lanthanide's 4f shell in the core, it uses pslibrary's PAW files with an added f projector. That projector was set by agreement with VASP, so a repeat in VASP isn't wholly independent.", "caveats": ["The learned potential treated Sm as Y. DFT has Sm with its 4f shell in the core, so the edges leave out any 4f levels.", "By our own rule, a cell is partly crystallised if its cations' strongest Bragg peak is over half a perfect crystal's. Glassy ones have 0.15 to 0.4 of it, and some lie between.", "The hybrid's gaps of these glasses can miss those of real films by about 2 eV either way. Silica's is 9.9 eV against a measured 8.9 (Afanas'ev and Stesmans, 2000), and MgO's barriers on GaN are 2.3 eV for holes and 0.1 for electrons, against a measured 1.2 and 2.8 (Supardan and colleagues, 2019)."], "quench_ps": 13.8, "partly_crystallised": false, "strongest_bragg_peak_of_the_cations": 0.23, "barriers_ev": {"electrons": 0.179, "holes": 2.064}, "r2scan_gap_at_one_k_point_ev": 1.546, "largest_force_left_ev_angstrom": 0.469, "structure_from_learned_potential": {"lattice_angstrom": [[9.228, 5.328, 0.0], [-9.228, 5.328, 0.0], [0.0, 0.0, 44.133]], "sites_fractional": [["Si", 0.9921, 0.5041, 0.6209], ["Si", 0.1654, 0.8364, 0.6219], ["Si", 0.992, 0.0004, 0.6224], ["Si", 0.1634, 0.3378, 0.6206], ["Si", 0.3291, 0.6682, 0.6215], ["Si", 0.3249, 0.1665, 0.6219], ["Si", 0.4992, 0.5018, 0.6216], ["Si", 0.6611, 0.8363, 0.6226], ["Si", 0.4957, 0.0025, 0.6213], ["Si", 0.6602, 0.3347, 0.6182], ["Si", 0.8257, 0.668, 0.621], ["Si", 0.8269, 0.1709, 0.6215], ["C", 0.1634, 0.6692, 0.607], ["C", 0.3303, 0.0028, 0.607], ["C", 0.1599, 0.1674, 0.6074], ["C", 0.3325, 0.5028, 0.6073], ["C", 0.4958, 0.8358, 0.6074], ["C", 0.4922, 0.3328, 0.6065], ["C", 0.6619, 0.6704, 0.6067], ["C", 0.828, 0.0027, 0.6077], ["C", 0.6612, 0.1675, 0.6062], ["C", 0.8267, 0.5026, 0.6058], ["C", 0.9964, 0.8348, 0.6082], ["C", 0.9953, 0.3361, 0.6071], ["Si", 0.1663, 0.6673, 0.5642], ["Si", 0.333, 0.0005, 0.5642], ["Si", 0.1653, 0.1665, 0.5643], ["Si", 0.3336, 0.5007, 0.5643], ["Si", 0.4993, 0.8337, 0.5644], ["Si", 0.4981, 0.333, 0.5638], ["Si", 0.6657, 0.6674, 0.5641], ["Si", 0.8325, 0.0005, 0.5645], ["Si", 0.6657, 0.1663, 0.5636], ["Si", 0.8325, 0.5008, 0.5635], ["Si", 0.9995, 0.8336, 0.5646], ["Si", 0.9991, 0.3335, 0.5642], ["C", 0.1667, 0.5, 0.5498], ["C", 0.3333, 0.8333, 0.5498], ["C", 0.1667, 1.0, 0.5498], ["C", 0.3333, 0.3333, 0.5498], ["C", 0.5, 0.6667, 0.5498], ["C", 0.5, 0.1667, 0.5498], ["C", 0.6667, 0.5, 0.5498], ["C", 0.8333, 0.8333, 0.5498], ["C", 0.6667, 1.0, 0.5498], ["C", 0.8333, 0.3333, 0.5498], ["C", 0.0, 0.6667, 0.5498], ["C", 0.0, 0.1667, 0.5498], ["Si", 0.1667, 0.5, 0.5068], ["Si", 0.3333, 0.8333, 0.5068], ["Si", 0.1667, 1.0, 0.5068], ["Si", 0.3333, 0.3333, 0.5068], ["Si", 0.5, 0.6667, 0.5068], ["Si", 0.5, 0.1667, 0.5068], ["Si", 0.6667, 0.5, 0.5068], ["Si", 0.8333, 0.8333, 0.5068], ["Si", 0.6667, 1.0, 0.5068], ["Si", 0.8333, 0.3333, 0.5068], ["Si", 0.0, 0.6667, 0.5068], ["Si", 0.0, 0.1667, 0.5068], ["C", 0.1667, 0.6667, 0.4926], ["C", 0.3333, 0.0, 0.4926], ["C", 0.1667, 0.1667, 0.4926], ["C", 0.3333, 0.5, 0.4926], ["C", 0.5, 0.8333, 0.4926], ["C", 0.5, 0.3333, 0.4926], ["C", 0.6667, 0.6667, 0.4926], ["C", 0.8333, 0.0, 0.4926], ["C", 0.6667, 0.1667, 0.4926], ["C", 0.8333, 0.5, 0.4926], ["C", 0.0, 0.8333, 0.4926], ["C", 0.0, 0.3333, 0.4926], ["Si", 0.1667, 0.6667, 0.4498], ["Si", 0.3333, 0.0, 0.4498], ["Si", 0.1667, 0.1667, 0.4498], ["Si", 0.3333, 0.5, 0.4498], ["Si", 0.5, 0.8333, 0.4498], ["Si", 0.5, 0.3333, 0.4498], ["Si", 0.6667, 0.6667, 0.4498], ["Si", 0.8333, 0.0, 0.4498], ["Si", 0.6667, 0.1667, 0.4498], ["Si", 0.8333, 0.5, 0.4498], ["Si", 0.0, 0.8333, 0.4498], ["Si", 0.0, 0.3333, 0.4498], ["C", 1.0, 0.5, 0.4357], ["C", 0.1667, 0.8333, 0.4357], ["C", 0.0, 0.0, 0.4357], ["C", 0.1667, 0.3333, 0.4357], ["C", 0.3333, 0.6667, 0.4357], ["C", 0.3333, 0.1667, 0.4357], ["C", 0.5, 0.5, 0.4357], ["C", 0.6667, 0.8333, 0.4357], ["C", 0.5, 1.0, 0.4357], ["C", 0.6667, 0.3333, 0.4357], ["C", 0.8333, 0.6667, 0.4357], ["C", 0.8333, 0.1667, 0.4357], ["Si", 1.0, 0.5, 0.3927], ["Si", 0.1667, 0.8333, 0.3927], ["Si", 0.0, 0.0, 0.3927], ["Si", 0.1667, 0.3333, 0.3927], ["Si", 0.3333, 0.6667, 0.3927], ["Si", 0.3333, 0.1667, 0.3927], ["Si", 0.5, 0.5, 0.3927], ["Si", 0.6667, 0.8333, 0.3927], ["Si", 0.5, 1.0, 0.3927], ["Si", 0.6667, 0.3333, 0.3927], ["Si", 0.8333, 0.6667, 0.3927], ["Si", 0.8333, 0.1667, 0.3927], ["C", 0.1667, 0.6667, 0.3784], ["C", 0.3333, 0.0, 0.3784], ["C", 0.1667, 0.1667, 0.3784], ["C", 0.3333, 0.5, 0.3784], ["C", 0.5, 0.8333, 0.3784], ["C", 0.5, 0.3333, 0.3784], ["C", 0.6667, 0.6667, 0.3784], ["C", 0.8333, 0.0, 0.3784], ["C", 0.6667, 0.1667, 0.3784], ["C", 0.8333, 0.5, 0.3784], ["C", 0.0, 0.8333, 0.3784], ["C", 0.0, 0.3333, 0.3784], ["H", 0.1667, 0.6667, 0.3542], ["H", 0.3333, 0.0, 0.3542], ["H", 0.1667, 0.1667, 0.3542], ["H", 0.3333, 0.5, 0.3542], ["H", 0.5, 0.8333, 0.3542], ["H", 0.5, 0.3333, 0.3542], ["H", 0.6667, 0.6667, 0.3542], ["H", 0.8333, 0.0, 0.3542], ["H", 0.6667, 0.1667, 0.3542], ["H", 0.8333, 0.5, 0.3542], ["H", 0.0, 0.8333, 0.3542], ["H", 0.0, 0.3333, 0.3542], ["Si", 0.003, 0.5038, 0.999], ["Si", 0.1688, 0.8321, 0.9993], ["Si", 0.0, 0.9983, 0.9992], ["Si", 0.1686, 0.3358, 0.0005], ["Si", 0.3395, 0.6706, 0.9997], ["Si", 0.33, 0.1672, 0.9986], ["Si", 0.4997, 0.5023, 0.9995], ["Si", 0.6692, 0.8371, 0.999], ["Si", 0.5045, 0.0018, 0.9988], ["Si", 0.6673, 0.3339, 0.0079], ["Si", 0.826, 0.6654, 0.0001], ["Si", 0.8424, 0.1716, 0.9993], ["C", 0.1697, 0.6682, 0.014], ["C", 0.3361, 0.0023, 0.0127], ["C", 0.1661, 0.1666, 0.0139], ["C", 0.3347, 0.5015, 0.0146], ["C", 0.5039, 0.838, 0.014], ["C", 0.4987, 0.3329, 0.0136], ["C", 0.6643, 0.6689, 0.0146], ["C", 0.8358, 0.0019, 0.0138], ["C", 0.6704, 0.1676, 0.0137], ["C", 0.8342, 0.5017, 0.0141], ["C", 0.9997, 0.831, 0.0134], ["C", 0.0027, 0.3378, 0.0143], ["Si", 0.1675, 0.6669, 0.0567], ["Si", 0.3334, 0.9999, 0.0563], ["Si", 0.1662, 0.1662, 0.0568], ["Si", 0.3335, 0.5007, 0.057], ["Si", 0.5004, 0.8339, 0.0568], ["Si", 0.4989, 0.3331, 0.0575], ["Si", 0.666, 0.6679, 0.057], ["Si", 0.8341, 0.0001, 0.0567], ["Si", 0.6673, 0.1659, 0.0576], ["Si", 0.8343, 0.501, 0.0577], ["Si", 0.9999, 0.8332, 0.0566], ["Si", 0.001, 0.3343, 0.0569], ["C", 0.1667, 0.5, 0.0712], ["C", 0.3333, 0.8333, 0.0712], ["C", 0.1667, 1.0, 0.0712], ["C", 0.3333, 0.3333, 0.0712], ["C", 0.5, 0.6667, 0.0712], ["C", 0.5, 0.1667, 0.0712], ["C", 0.6667, 0.5, 0.0712], ["C", 0.8333, 0.8333, 0.0712], ["C", 0.6667, 1.0, 0.0712], ["C", 0.8333, 0.3333, 0.0712], ["C", 0.0, 0.6667, 0.0712], ["C", 0.0, 0.1667, 0.0712], ["Si", 0.1667, 0.5, 0.1141], ["Si", 0.3333, 0.8333, 0.1141], ["Si", 0.1667, 1.0, 0.1141], ["Si", 0.3333, 0.3333, 0.1141], ["Si", 0.5, 0.6667, 0.1141], ["Si", 0.5, 0.1667, 0.1141], ["Si", 0.6667, 0.5, 0.1141], ["Si", 0.8333, 0.8333, 0.1141], ["Si", 0.6667, 1.0, 0.1141], ["Si", 0.8333, 0.3333, 0.1141], ["Si", 0.0, 0.6667, 0.1141], ["Si", 0.0, 0.1667, 0.1141], ["C", 0.1667, 0.6667, 0.1284], ["C", 0.3333, 0.0, 0.1284], ["C", 0.1667, 0.1667, 0.1284], ["C", 0.3333, 0.5, 0.1284], ["C", 0.5, 0.8333, 0.1284], ["C", 0.5, 0.3333, 0.1284], ["C", 0.6667, 0.6667, 0.1284], ["C", 0.8333, 0.0, 0.1284], ["C", 0.6667, 0.1667, 0.1284], ["C", 0.8333, 0.5, 0.1284], ["C", 0.0, 0.8333, 0.1284], ["C", 0.0, 0.3333, 0.1284], ["Si", 0.1667, 0.6667, 0.1712], ["Si", 0.3333, 0.0, 0.1712], ["Si", 0.1667, 0.1667, 0.1712], ["Si", 0.3333, 0.5, 0.1712], ["Si", 0.5, 0.8333, 0.1712], ["Si", 0.5, 0.3333, 0.1712], ["Si", 0.6667, 0.6667, 0.1712], ["Si", 0.8333, 0.0, 0.1712], ["Si", 0.6667, 0.1667, 0.1712], ["Si", 0.8333, 0.5, 0.1712], ["Si", 0.0, 0.8333, 0.1712], ["Si", 0.0, 0.3333, 0.1712], ["C", 1.0, 0.5, 0.1853], ["C", 0.1667, 0.8333, 0.1853], ["C", 0.0, 0.0, 0.1853], ["C", 0.1667, 0.3333, 0.1853], ["C", 0.3333, 0.6667, 0.1853], ["C", 0.3333, 0.1667, 0.1853], ["C", 0.5, 0.5, 0.1853], ["C", 0.6667, 0.8333, 0.1853], ["C", 0.5, 1.0, 0.1853], ["C", 0.6667, 0.3333, 0.1853], ["C", 0.8333, 0.6667, 0.1853], ["C", 0.8333, 0.1667, 0.1853], ["Si", 1.0, 0.5, 0.2282], ["Si", 0.1667, 0.8333, 0.2282], ["Si", 0.0, 0.0, 0.2282], ["Si", 0.1667, 0.3333, 0.2282], ["Si", 0.3333, 0.6667, 0.2282], ["Si", 0.3333, 0.1667, 0.2282], ["Si", 0.5, 0.5, 0.2282], ["Si", 0.6667, 0.8333, 0.2282], ["Si", 0.5, 1.0, 0.2282], ["Si", 0.6667, 0.3333, 0.2282], ["Si", 0.8333, 0.6667, 0.2282], ["Si", 0.8333, 0.1667, 0.2282], ["C", 0.1667, 0.6667, 0.2425], ["C", 0.3333, 0.0, 0.2425], ["C", 0.1667, 0.1667, 0.2425], ["C", 0.3333, 0.5, 0.2425], ["C", 0.5, 0.8333, 0.2425], ["C", 0.5, 0.3333, 0.2425], ["C", 0.6667, 0.6667, 0.2425], ["C", 0.8333, 0.0, 0.2425], ["C", 0.6667, 0.1667, 0.2425], ["C", 0.8333, 0.5, 0.2425], ["C", 0.0, 0.8333, 0.2425], ["C", 0.0, 0.3333, 0.2425], ["H", 0.1667, 0.6667, 0.2667], ["H", 0.3333, 0.0, 0.2667], ["H", 0.1667, 0.1667, 0.2667], ["H", 0.3333, 0.5, 0.2667], ["H", 0.5, 0.8333, 0.2667], ["H", 0.5, 0.3333, 0.2667], ["H", 0.6667, 0.6667, 0.2667], ["H", 0.8333, 0.0, 0.2667], ["H", 0.6667, 0.1667, 0.2667], ["H", 0.8333, 0.5, 0.2667], ["H", 0.0, 0.8333, 0.2667], ["H", 0.0, 0.3333, 0.2667], ["O", 0.8031, 0.5407, 0.8078], ["O", 0.9373, 0.0227, 0.727], ["Sm", 0.4337, 0.538, 0.7434], ["Sm", 0.8773, 0.1859, 0.7453], ["O", 0.3987, 0.8289, 0.7896], ["O", 0.4256, 0.5899, 0.849], ["Sm", 0.3501, 0.021, 0.9342], ["O", 0.5331, 0.4282, 0.7164], ["Sm", 0.2375, 0.0369, 0.8618], ["O", 0.0016, 0.9901, 0.962], ["O", 0.3244, 0.329, 0.8273], ["O", 0.7292, 0.2822, 0.7729], ["O", 0.6548, 0.335, 0.6556], ["O", 0.6031, 0.3975, 0.8629], ["Sm", 0.581, 0.6564, 0.9296], ["Sm", 0.1259, 0.1703, 0.9272], ["Sm", 0.5831, 0.5333, 0.8251], ["O", 0.3662, 0.5438, 0.9062], ["Sm", 0.0098, 0.761, 0.8171], ["O", 0.1893, 0.0384, 0.7142], ["O", 0.5702, 0.5249, 0.7775], ["Nb", 0.9006, 0.4269, 0.7992], ["Sm", 0.7304, 0.4906, 0.7529], ["O", 0.596, 0.7352, 0.7196], ["O", 0.4863, 0.1535, 0.7035], ["O", 0.0805, 0.5935, 0.8119], ["O", 0.2396, 0.2756, 0.762], ["O", 0.9829, 0.5116, 0.657], ["Sm", 0.205, 0.7076, 0.7583], ["Nb", 0.1953, 0.3376, 0.798], ["O", 0.1018, 0.3481, 0.9007], ["O", 0.521, 0.0146, 0.9614], ["Nb", 0.6684, 0.1881, 0.6875], ["O", 0.4971, 0.0095, 0.6595], ["Nb", 0.8402, 0.9548, 0.8085], ["O", 0.5037, 0.1229, 0.8293], ["O", 0.0056, 0.5143, 0.9625], ["Nb", 0.2857, 0.4198, 0.8712], ["O", 0.1666, 0.3356, 0.9634], ["Nb", 0.8031, 0.8769, 0.8755], ["O", 0.3168, 0.8702, 0.7169], ["Sm", 0.4766, 0.8082, 0.6944], ["Sm", 0.1315, 0.5003, 0.6865], ["O", 0.1845, 0.8546, 0.659], ["O", 0.7544, 0.3682, 0.7077], ["Nb", 0.3061, 0.0003, 0.6893], ["O", 0.9079, 0.0521, 0.9016], ["O", 0.2123, 0.8324, 0.8467], ["Sm", 0.5522, 0.054, 0.7873], ["O", 0.804, 0.314, 0.8374], ["O", 0.7203, 0.774, 0.8355], ["Nb", 0.6114, 0.2319, 0.8635], ["Sm", 0.9257, 0.2432, 0.8674], ["O", 0.351, 0.6741, 0.963], ["O", 0.6559, 0.8389, 0.6596], ["O", 0.1349, 0.4007, 0.8435], ["O", 0.0415, 0.3083, 0.7137], ["O", 0.8065, 0.662, 0.658], ["O", 0.2756, 0.2489, 0.8857], ["Sm", 0.9774, 0.8002, 0.9355], ["O", 0.9777, 0.9968, 0.6596], ["O", 0.3265, 0.6653, 0.6586], ["O", 0.6321, 0.8477, 0.896], ["O", 0.036, 0.1087, 0.8018], ["O", 0.6764, 0.0628, 0.716], ["O", 0.8069, 0.655, 0.9638], ["O", 0.9617, 0.5395, 0.7596], ["O", 0.6692, 0.8429, 0.9616], ["O", 0.3056, 0.1541, 0.659], ["O", 0.8883, 0.8377, 0.785], ["O", 0.8086, 0.0354, 0.8458], ["O", 0.9981, 0.3187, 0.7879], ["O", 0.7986, 0.6358, 0.7131], ["Sm", 0.7067, 0.0348, 0.9294], ["O", 0.1735, 0.8354, 0.9618], ["Sm", 0.0952, 0.0171, 0.7604], ["O", 0.8477, 0.1742, 0.9629], ["O", 0.3222, 0.1695, 0.9615], ["O", 0.7331, 0.2045, 0.8938], ["Nb", 0.6659, 0.4883, 0.6848], ["Sm", 0.3035, 0.6973, 0.8289], ["O", 0.991, 0.9203, 0.8506], ["O", 0.7987, 0.731, 0.9013], ["O", 0.2923, 0.6165, 0.7228], ["Sm", 0.8057, 0.8344, 0.6954], ["O", 0.1582, 0.872, 0.7785], ["O", 0.4475, 0.1026, 0.8892], ["O", 0.7352, 0.0109, 0.7834], ["O", 0.8053, 0.1784, 0.6584], ["Sm", 0.1125, 0.1723, 0.6904], ["O", 0.1538, 0.9769, 0.909], ["Sm", 0.1767, 0.5116, 0.9367], ["O", 0.4977, 0.4958, 0.9634], ["O", 0.5196, 0.496, 0.6586], ["O", 0.1659, 0.3471, 0.6576], ["O", 0.2885, 0.5331, 0.7869]]}, "structure_after_r2scan": {"lattice_angstrom": [[9.228, 5.328, 0.0], [-9.228, 5.328, 0.0], [0.0, 0.0, 44.133]], "sites_fractional": [["Si", 0.9953, 0.5022, 0.6207], ["Si", 0.1676, 0.8351, 0.6214], ["Si", 0.9961, 0.9996, 0.6208], ["Si", 0.164, 0.3378, 0.6203], ["Si", 0.3295, 0.6658, 0.6212], ["Si", 0.3315, 0.1655, 0.6215], ["Si", 0.4978, 0.5009, 0.6195], ["Si", 0.6661, 0.8345, 0.6209], ["Si", 0.4982, 0.9989, 0.6205], ["Si", 0.6651, 0.336, 0.6206], ["Si", 0.8281, 0.6665, 0.6196], ["Si", 0.8317, 0.1689, 0.6197], ["C", 0.1649, 0.6681, 0.6068], ["C", 0.333, 0.001, 0.6066], ["C", 0.165, 0.1681, 0.6076], ["C", 0.3319, 0.5014, 0.6064], ["C", 0.498, 0.8328, 0.6071], ["C", 0.4973, 0.3327, 0.6069], ["C", 0.6634, 0.668, 0.6057], ["C", 0.8317, 0.0015, 0.6064], ["C", 0.6636, 0.1679, 0.6069], ["C", 0.8293, 0.5008, 0.6061], ["C", 0.999, 0.8335, 0.6074], ["C", 0.9975, 0.3354, 0.6061], ["Si", 0.1665, 0.6671, 0.5642], ["Si", 0.3333, 0.0, 0.564], ["Si", 0.1664, 0.1669, 0.5644], ["Si", 0.3331, 0.5004, 0.5638], ["Si", 0.4994, 0.8329, 0.5642], ["Si", 0.4995, 0.3328, 0.564], ["Si", 0.6659, 0.6669, 0.5636], ["Si", 0.8331, 0.0002, 0.5639], ["Si", 0.6658, 0.167, 0.5639], ["Si", 0.8324, 0.4998, 0.5637], ["Si", 0.0, 0.8331, 0.5642], ["Si", 0.9996, 0.3336, 0.5638], ["C", 0.1667, 0.5, 0.5498], ["C", 0.3333, 0.8333, 0.5498], ["C", 0.1667, 1.0, 0.5498], ["C", 0.3333, 0.3333, 0.5498], ["C", 0.5, 0.6667, 0.5498], ["C", 0.5, 0.1667, 0.5498], ["C", 0.6667, 0.5, 0.5498], ["C", 0.8333, 0.8333, 0.5498], ["C", 0.6667, 1.0, 0.5498], ["C", 0.8333, 0.3333, 0.5498], ["C", 0.0, 0.6667, 0.5498], ["C", 0.0, 0.1667, 0.5498], ["Si", 0.1667, 0.5, 0.5068], ["Si", 0.3333, 0.8333, 0.5068], ["Si", 0.1667, 1.0, 0.5068], ["Si", 0.3333, 0.3333, 0.5068], ["Si", 0.5, 0.6667, 0.5068], ["Si", 0.5, 0.1667, 0.5068], ["Si", 0.6667, 0.5, 0.5068], ["Si", 0.8333, 0.8333, 0.5068], ["Si", 0.6667, 1.0, 0.5068], ["Si", 0.8333, 0.3333, 0.5068], ["Si", 0.0, 0.6667, 0.5068], ["Si", 0.0, 0.1667, 0.5068], ["C", 0.1667, 0.6667, 0.4926], ["C", 0.3333, 0.0, 0.4926], ["C", 0.1667, 0.1667, 0.4926], ["C", 0.3333, 0.5, 0.4926], ["C", 0.5, 0.8333, 0.4926], ["C", 0.5, 0.3333, 0.4926], ["C", 0.6667, 0.6667, 0.4926], ["C", 0.8333, 0.0, 0.4926], ["C", 0.6667, 0.1667, 0.4926], ["C", 0.8333, 0.5, 0.4926], ["C", 0.0, 0.8333, 0.4926], ["C", 0.0, 0.3333, 0.4926], ["Si", 0.1667, 0.6667, 0.4498], ["Si", 0.3333, 0.0, 0.4498], ["Si", 0.1667, 0.1667, 0.4498], ["Si", 0.3333, 0.5, 0.4498], ["Si", 0.5, 0.8333, 0.4498], ["Si", 0.5, 0.3333, 0.4498], ["Si", 0.6667, 0.6667, 0.4498], ["Si", 0.8333, 0.0, 0.4498], ["Si", 0.6667, 0.1667, 0.4498], ["Si", 0.8333, 0.5, 0.4498], ["Si", 0.0, 0.8333, 0.4498], ["Si", 0.0, 0.3333, 0.4498], ["C", 1.0, 0.5, 0.4357], ["C", 0.1667, 0.8333, 0.4357], ["C", 0.0, 0.0, 0.4357], ["C", 0.1667, 0.3333, 0.4357], ["C", 0.3333, 0.6667, 0.4357], ["C", 0.3333, 0.1667, 0.4357], ["C", 0.5, 0.5, 0.4357], ["C", 0.6667, 0.8333, 0.4357], ["C", 0.5, 1.0, 0.4357], ["C", 0.6667, 0.3333, 0.4357], ["C", 0.8333, 0.6667, 0.4357], ["C", 0.8333, 0.1667, 0.4357], ["Si", 1.0, 0.5, 0.3927], ["Si", 0.1667, 0.8333, 0.3927], ["Si", 0.0, 0.0, 0.3927], ["Si", 0.1667, 0.3333, 0.3927], ["Si", 0.3333, 0.6667, 0.3927], ["Si", 0.3333, 0.1667, 0.3927], ["Si", 0.5, 0.5, 0.3927], ["Si", 0.6667, 0.8333, 0.3927], ["Si", 0.5, 1.0, 0.3927], ["Si", 0.6667, 0.3333, 0.3927], ["Si", 0.8333, 0.6667, 0.3927], ["Si", 0.8333, 0.1667, 0.3927], ["C", 0.1667, 0.6667, 0.3784], ["C", 0.3333, 0.0, 0.3784], ["C", 0.1667, 0.1667, 0.3784], ["C", 0.3333, 0.5, 0.3784], ["C", 0.5, 0.8333, 0.3784], ["C", 0.5, 0.3333, 0.3784], ["C", 0.6667, 0.6667, 0.3784], ["C", 0.8333, 0.0, 0.3784], ["C", 0.6667, 0.1667, 0.3784], ["C", 0.8333, 0.5, 0.3784], ["C", 0.0, 0.8333, 0.3784], ["C", 0.0, 0.3333, 0.3784], ["H", 0.1667, 0.6667, 0.3542], ["H", 0.3333, 0.0, 0.3542], ["H", 0.1667, 0.1667, 0.3542], ["H", 0.3333, 0.5, 0.3542], ["H", 0.5, 0.8333, 0.3542], ["H", 0.5, 0.3333, 0.3542], ["H", 0.6667, 0.6667, 0.3542], ["H", 0.8333, 0.0, 0.3542], ["H", 0.6667, 0.1667, 0.3542], ["H", 0.8333, 0.5, 0.3542], ["H", 0.0, 0.8333, 0.3542], ["H", 0.0, 0.3333, 0.3542], ["Si", 0.0015, 0.5057, 0.9986], ["Si", 0.1721, 0.8321, 0.0004], ["Si", 0.9978, 0.9919, 0.999], ["Si", 0.1669, 0.3335, 0.0007], ["Si", 0.3372, 0.667, 0.9997], ["Si", 0.3296, 0.1664, 0.9999], ["Si", 0.4972, 0.4978, 0.0003], ["Si", 0.6672, 0.8362, 0.999], ["Si", 0.5048, 0.0001, 0.0002], ["Si", 0.6662, 0.332, 0.0081], ["Si", 0.8232, 0.6635, 0.0001], ["Si", 0.8414, 0.1699, 0.9987], ["C", 0.1691, 0.6664, 0.0144], ["C", 0.3369, 0.0023, 0.0138], ["C", 0.1632, 0.1635, 0.014], ["C", 0.3329, 0.4986, 0.0149], ["C", 0.5016, 0.8344, 0.0144], ["C", 0.4984, 0.3309, 0.0147], ["C", 0.6625, 0.6675, 0.0146], ["C", 0.8354, 0.0002, 0.0135], ["C", 0.6712, 0.1671, 0.0142], ["C", 0.8325, 0.5007, 0.014], ["C", 0.9993, 0.8274, 0.0136], ["C", 0.0014, 0.3379, 0.0137], ["Si", 0.1673, 0.6661, 0.0568], ["Si", 0.3336, 0.9999, 0.0568], ["Si", 0.1653, 0.1655, 0.0568], ["Si", 0.3332, 0.5003, 0.057], ["Si", 0.4999, 0.8329, 0.0568], ["Si", 0.499, 0.3328, 0.058], ["Si", 0.6657, 0.6677, 0.0569], ["Si", 0.8341, 0.0, 0.0564], ["Si", 0.6676, 0.1661, 0.0578], ["Si", 0.8341, 0.5007, 0.0577], ["Si", 0.9996, 0.8323, 0.0566], ["Si", 0.0007, 0.3345, 0.0565], ["C", 0.1667, 0.5, 0.0712], ["C", 0.3333, 0.8333, 0.0712], ["C", 0.1667, 1.0, 0.0712], ["C", 0.3333, 0.3333, 0.0712], ["C", 0.5, 0.6667, 0.0712], ["C", 0.5, 0.1667, 0.0712], ["C", 0.6667, 0.5, 0.0712], ["C", 0.8333, 0.8333, 0.0712], ["C", 0.6667, 1.0, 0.0712], ["C", 0.8333, 0.3333, 0.0712], ["C", 0.0, 0.6667, 0.0712], ["C", 0.0, 0.1667, 0.0712], ["Si", 0.1667, 0.5, 0.1141], ["Si", 0.3333, 0.8333, 0.1141], ["Si", 0.1667, 1.0, 0.1141], ["Si", 0.3333, 0.3333, 0.1141], ["Si", 0.5, 0.6667, 0.1141], ["Si", 0.5, 0.1667, 0.1141], ["Si", 0.6667, 0.5, 0.1141], ["Si", 0.8333, 0.8333, 0.1141], ["Si", 0.6667, 1.0, 0.1141], ["Si", 0.8333, 0.3333, 0.1141], ["Si", 0.0, 0.6667, 0.1141], ["Si", 0.0, 0.1667, 0.1141], ["C", 0.1667, 0.6667, 0.1284], ["C", 0.3333, 0.0, 0.1284], ["C", 0.1667, 0.1667, 0.1284], ["C", 0.3333, 0.5, 0.1284], ["C", 0.5, 0.8333, 0.1284], ["C", 0.5, 0.3333, 0.1284], ["C", 0.6667, 0.6667, 0.1284], ["C", 0.8333, 0.0, 0.1284], ["C", 0.6667, 0.1667, 0.1284], ["C", 0.8333, 0.5, 0.1284], ["C", 0.0, 0.8333, 0.1284], ["C", 0.0, 0.3333, 0.1284], ["Si", 0.1667, 0.6667, 0.1712], ["Si", 0.3333, 0.0, 0.1712], ["Si", 0.1667, 0.1667, 0.1712], ["Si", 0.3333, 0.5, 0.1712], ["Si", 0.5, 0.8333, 0.1712], ["Si", 0.5, 0.3333, 0.1712], ["Si", 0.6667, 0.6667, 0.1712], ["Si", 0.8333, 0.0, 0.1712], ["Si", 0.6667, 0.1667, 0.1712], ["Si", 0.8333, 0.5, 0.1712], ["Si", 0.0, 0.8333, 0.1712], ["Si", 0.0, 0.3333, 0.1712], ["C", 1.0, 0.5, 0.1853], ["C", 0.1667, 0.8333, 0.1853], ["C", 0.0, 0.0, 0.1853], ["C", 0.1667, 0.3333, 0.1853], ["C", 0.3333, 0.6667, 0.1853], ["C", 0.3333, 0.1667, 0.1853], ["C", 0.5, 0.5, 0.1853], ["C", 0.6667, 0.8333, 0.1853], ["C", 0.5, 1.0, 0.1853], ["C", 0.6667, 0.3333, 0.1853], ["C", 0.8333, 0.6667, 0.1853], ["C", 0.8333, 0.1667, 0.1853], ["Si", 1.0, 0.5, 0.2282], ["Si", 0.1667, 0.8333, 0.2282], ["Si", 0.0, 0.0, 0.2282], ["Si", 0.1667, 0.3333, 0.2282], ["Si", 0.3333, 0.6667, 0.2282], ["Si", 0.3333, 0.1667, 0.2282], ["Si", 0.5, 0.5, 0.2282], ["Si", 0.6667, 0.8333, 0.2282], ["Si", 0.5, 1.0, 0.2282], ["Si", 0.6667, 0.3333, 0.2282], ["Si", 0.8333, 0.6667, 0.2282], ["Si", 0.8333, 0.1667, 0.2282], ["C", 0.1667, 0.6667, 0.2425], ["C", 0.3333, 0.0, 0.2425], ["C", 0.1667, 0.1667, 0.2425], ["C", 0.3333, 0.5, 0.2425], ["C", 0.5, 0.8333, 0.2425], ["C", 0.5, 0.3333, 0.2425], ["C", 0.6667, 0.6667, 0.2425], ["C", 0.8333, 0.0, 0.2425], ["C", 0.6667, 0.1667, 0.2425], ["C", 0.8333, 0.5, 0.2425], ["C", 0.0, 0.8333, 0.2425], ["C", 0.0, 0.3333, 0.2425], ["H", 0.1667, 0.6667, 0.2667], ["H", 0.3333, 0.0, 0.2667], ["H", 0.1667, 0.1667, 0.2667], ["H", 0.3333, 0.5, 0.2667], ["H", 0.5, 0.8333, 0.2667], ["H", 0.5, 0.3333, 0.2667], ["H", 0.6667, 0.6667, 0.2667], ["H", 0.8333, 0.0, 0.2667], ["H", 0.6667, 0.1667, 0.2667], ["H", 0.8333, 0.5, 0.2667], ["H", 0.0, 0.8333, 0.2667], ["H", 0.0, 0.3333, 0.2667], ["O", 0.8211, 0.5171, 0.8072], ["O", 0.9687, 0.0174, 0.7259], ["Sm", 0.4197, 0.4827, 0.7417], ["Sm", 0.9, 0.1809, 0.7429], ["O", 0.4332, 0.826, 0.7982], ["O", 0.4577, 0.5689, 0.8519], ["Sm", 0.3625, 0.028, 0.9349], ["O", 0.5411, 0.3815, 0.7157], ["Sm", 0.261, 0.0409, 0.8595], ["O", 0.9974, 0.9692, 0.962], ["O", 0.3363, 0.295, 0.832], ["O", 0.7509, 0.2573, 0.7743], ["O", 0.664, 0.3428, 0.6591], ["O", 0.6467, 0.407, 0.8695], ["Sm", 0.5985, 0.65, 0.9317], ["Sm", 0.1264, 0.1521, 0.9287], ["Sm", 0.5989, 0.5037, 0.8243], ["O", 0.3756, 0.5421, 0.9069], ["Sm", 0.0173, 0.7412, 0.8218], ["O", 0.2282, 0.0448, 0.714], ["O", 0.5853, 0.5022, 0.7752], ["Nb", 0.9262, 0.416, 0.7976], ["Sm", 0.7398, 0.455, 0.7499], ["O", 0.6, 0.6594, 0.7082], ["O", 0.5139, 0.1319, 0.7056], ["O", 0.1009, 0.5783, 0.8144], ["O", 0.2759, 0.2577, 0.7678], ["O", 0.987, 0.505, 0.6567], ["Sm", 0.2457, 0.7031, 0.7636], ["Nb", 0.2156, 0.3196, 0.8016], ["O", 0.1225, 0.3281, 0.8988], ["O", 0.5271, 0.0135, 0.9635], ["Nb", 0.6921, 0.172, 0.6879], ["O", 0.4999, 0.998, 0.6586], ["Nb", 0.8678, 0.9336, 0.8078], ["O", 0.5068, 0.1256, 0.8388], ["O", 0.0028, 0.5282, 0.9618], ["Nb", 0.3138, 0.4048, 0.8747], ["O", 0.1633, 0.3311, 0.9636], ["Nb", 0.8007, 0.8576, 0.8744], ["O", 0.3135, 0.8472, 0.7155], ["Sm", 0.4943, 0.7907, 0.693], ["Sm", 0.1301, 0.4997, 0.6903], ["O", 0.1887, 0.8534, 0.6586], ["O", 0.8201, 0.3216, 0.7122], ["Nb", 0.3289, 0.9879, 0.6882], ["O", 0.9108, 0.0364, 0.8978], ["O", 0.2185, 0.8117, 0.8545], ["Sm", 0.6195, 0.0535, 0.8038], ["O", 0.8012, 0.2769, 0.8349], ["O", 0.7558, 0.7468, 0.8348], ["Nb", 0.6526, 0.2412, 0.8685], ["Sm", 0.9507, 0.2164, 0.8612], ["O", 0.3445, 0.6644, 0.9632], ["O", 0.6709, 0.8368, 0.6577], ["O", 0.1742, 0.3999, 0.8444], ["O", 0.1172, 0.3205, 0.7204], ["O", 0.8076, 0.6594, 0.6564], ["O", 0.3221, 0.2455, 0.892], ["Sm", 0.9901, 0.7658, 0.9349], ["O", 0.9885, 0.9952, 0.658], ["O", 0.3242, 0.6602, 0.6584], ["O", 0.6344, 0.8339, 0.8942], ["O", 0.0597, 0.0963, 0.8035], ["O", 0.7011, 0.0241, 0.7099], ["O", 0.7993, 0.6526, 0.9636], ["O", 0.9909, 0.5125, 0.7594], ["O", 0.6679, 0.8426, 0.9618], ["O", 0.3263, 0.1535, 0.6588], ["O", 0.9093, 0.8186, 0.7832], ["O", 0.7728, 0.9961, 0.8409], ["O", 0.0193, 0.2992, 0.7928], ["O", 0.8128, 0.6053, 0.7105], ["Sm", 0.7009, 0.0383, 0.9267], ["O", 0.1886, 0.8374, 0.9633], ["Sm", 0.1292, 0.0076, 0.7602], ["O", 0.8483, 0.1743, 0.9623], ["O", 0.3226, 0.1711, 0.963], ["O", 0.8048, 0.2425, 0.8935], ["Nb", 0.6475, 0.4991, 0.6836], ["Sm", 0.3226, 0.6811, 0.8365], ["O", 0.006, 0.9351, 0.8491], ["O", 0.8092, 0.7201, 0.8995], ["O", 0.3264, 0.6188, 0.7256], ["Sm", 0.8311, 0.8318, 0.6935], ["O", 0.1784, 0.8569, 0.7847], ["O", 0.5259, 0.0958, 0.8982], ["O", 0.7746, 0.9916, 0.78], ["O", 0.82, 0.1735, 0.6567], ["Sm", 0.1462, 0.1728, 0.6879], ["O", 0.1603, 0.9627, 0.9078], ["Sm", 0.171, 0.5018, 0.9349], ["O", 0.4911, 0.4801, 0.9645], ["O", 0.5034, 0.4959, 0.6568], ["O", 0.1624, 0.3492, 0.6573], ["O", 0.3097, 0.5131, 0.7887]]}, "definitions": "The barrier for holes is the channel's valence edge less the insulator's, and that for electrons is the insulator's conduction edge less the channel's. By our own rule, the glass's valence edge passes over one filled level for every 20 anions, which in oxides usually puts it 0.2 to 0.7 eV under the highest, and with nitrogen can put it further. Its conduction edge passes over up to as many empty levels that are spread over fewer than ten atoms.", "run_times": ["r²SCAN and HSE06 on the channel's crystal in our DFT code (8 atoms): 8 s on 16 vCPUs (Intel Xeon).", "melt, quench and vibrations of the glass with PET-MAD, 6 runs (95 atoms): 2,011 to 2,158 s each on 4 vCPUs (AMD EPYC).", "r²SCAN relaxation of the glass in our DFT code, 6 runs (95 atoms): 299 to 763 s each on 16 vCPUs (Intel Xeon).", "levels of the glass in our DFT code, once with HSE06 and twice with dielectric-dependent PBE0, 6 runs (95 atoms): 316 to 429 s each on 16 vCPUs (Intel Xeon).", "melt and quench of the insulator on the channel with PET-MAD, 10 runs (264 atoms): 1,079 to 1,753 s each on 16 vCPUs (AMD EPYC, Intel Xeon).", "r²SCAN relaxation of the stack in our DFT code, 10 runs (360 atoms): 222 to 527 s each on 16 vCPUs (Intel Xeon)."]}